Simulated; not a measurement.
{"formula": "BaAgScSe3", "space_group": "P2_1/m", "property": "point defect", "of": {"defect": "Ag on Ba's site"}, "method": {"name": "DD-RSH-CAM supercell at one k-point, with the atoms held where r²SCAN+rVV10 left them after a search in PBEsol, and corrected for its size", "program": "VASP 6.6.1, with our DFT code for the band gap and the permittivities, and pydefect 0.10.1 for the correction"}, "notes": ["Charges from +1 to −3 were calculated, in a supercell of 48 atoms whose images lie 10.5 Å apart. There, at one mean-value k-point, away from Γ, VASP relaxed 15 defect structures with PBEsol, and then, with r²SCAN+rVV10, the best at each charge that the defect held. A relaxation stops, often at its first step in the second functional, once it is predicted to gain under 4 meV more in the first or 8 meV in the second, and that gain is counted. One that runs out of steps may have up to 50 meV left. The size correction (after Kumagai and Oba) uses a static permittivity of 13.0 to 18.9 by axis.", "Where Ag has a partly filled d or f shell, its levels are less sure, since its structures and spins come from semilocal functionals, and a hybrid too can misplace such a shell.", "Only the nearest neighbours are listed, so longer bonds may be left out.", "A shallow level's depth isn't the hybrid's own, since the model takes its mass and permittivity from the study in r²SCAN.", "The remaining notes are on the crystal's structure and ground state.", "r²SCAN+rVV10 puts Cu's and Ag's filled d levels too high, so such a compound's gap is typically 0.6 to 1.1 eV too narrow, and can close."], "caution": "Some of these results are doubtful; see the notes after them.", "values": {"host_band_gap_eV": 1.75, "stable_charges": [0, -1], "transition_levels": [{"charges": "0/-1", "above_valence_band_eV": 0.03, "below_conduction_band_eV": 1.72, "kind": "shallow acceptor"}]}, "structure": {"cell": {"a": 8.223, "b": 4.133, "c": 9.457, "beta": 107.6}, "sites": [["Ag", "2e", 0.0871, 0.25, 0.0933], ["Ba", "2e", 0.2249, 0.25, 0.7607], ["Sc", "2e", 0.6813, 0.25, 0.6533], ["Se", "2e", 0.1038, 0.25, 0.3732], ["Se", "2e", 0.544, 0.25, 0.3568], ["Se", "2e", 0.7278, 0.25, 0.9533]], "relaxed_in": "r²SCAN+rVV10", "starting_structure": "a calculated one from the Alexandria database"}, "ground_state": {"method": "r²SCAN+rVV10", "program": "our DFT code", "energy_above_hull_meV_per_atom": 0, "magnetic_order": "none"}, "notes_on_the_results": {"notes": ["VASP then ran DD-RSH-CAM on two of the defect's structures and on the perfect cell, with the atoms held. Those are the states that were stable in r²SCAN or might become so, with any other spin that lay lowest in PBEsol but that neither of the two could hold, and the hybrid hasn't tested any other charge. The valence-band top is the perfect cell's highest level, moved by r²SCAN's step from its k-point to the true top, and the gap of 1.8 eV is DD-RSH-CAM's by our DFT code. DD-RSH-CAM's share of exact exchange falls from 100% at short range to 14% at long range, which is the inverse of the crystal's electronic permittivity, and is half way between at 0.4 Å.", "As the Fermi level rises through the gap, the defect's charge goes from 0 to −1. (0/−1) is shallow: no deeper state of its hole was found, and a hydrogen-like model with a calculated band mass of 0.52 free-electron masses binds it by roughly 0.027 eV. No positive state was found to be stable in the gap.", "Counting from the valence-band top, the study from r²SCAN+rVV10's energies, in HSE06's gap of 1.4 eV, has (0/−1) shallow, about 0.027 eV from the valence-band top by a hydrogen-like model.", "At a charge of −1, it has 4 Se at 2.79 to 3.14 Å, 3 Ag at 2.85 to 2.96 Å and 1 Sc at 3.25 Å, where Ba had 7 Se at 3.22 to 3.49 Å and 3 Ag at 3.65 to 3.86 Å (of which 3 Se are now 4.06 to 4.25 Å away), and lies 1.3 Å off the site.", "In DD-RSH-CAM some of the charge is in a band at a charge of 0, so that state is left out.", "These further numbers aren't settled. A state at a charge of 0 isn't counted, since some of the charge is in a band. If it is counted, then by DD-RSH-CAM's own states, at 0 and −1, (0/−1) lies 0.06 eV above the valence-band top. The energy of so spread a hole depends on the cell. At its one k-point, the perfect crystal's highest filled level lies 0.34 eV below the valence-band top, and the hole gains up to 0.23 eV by exchange with itself.", "Another form of this crystal is 4 meV per atom lower, so this one may be unstable to a distortion that this supercell can't hold."], "on_the_method": {"known_error": "This sort of defect wasn't checked systematically, but donors' levels deeper than 0.1 eV were 0.4 eV from measured ones on average, and anion vacancies' 0.2 eV."}}, "run_times": {"this_property": ["Our DFT code, r²SCAN DFPT permittivity and Born charges with their ground state (12 atoms, 80 k-points, further k-points of its own for the field's response): 78 s on 16 vCPUs (AMD EPYC).", "Our DFT code, RPA@r²SCAN dielectric matrix at one q-point with its ground state (12 atoms, 2 k-points, 1,278 empty bands, 150 eV screening cutoff): 34 s on 16 vCPUs (AMD EPYC).", "Our DFT code, DD-RSH-CAM single point (12 atoms, 48 k-points): 2.0 min on 16 vCPUs (AMD EPYC).", "Our DFT code, DD-RSH-CAM's screened stand-in single point with band energies (12 atoms, 48 k-points, bands at 1 k-point): 3.2 min on 16 vCPUs (AMD EPYC).", "Our DFT code, r²SCAN single point, 2 runs (12 atoms): 12 s (36 k-points) and 22 s (120 k-points) on 4 vCPUs (AMD EPYC).", "Our DFT code, r²SCAN single point with band energies (12 atoms, 80 k-points, bands at 141 k-points): 20 s on 16 vCPUs (AMD EPYC).", "Our DFT code, r²SCAN single point with band energies (12 atoms, 80 k-points, bands at 21 k-points): 25 s on 4 vCPUs (AMD EPYC).", "Our DFT code, HSE06 single point with band energies (12 atoms, 48 k-points, bands at 1 k-point): 3.1 min on 16 vCPUs (AMD EPYC).", "Our DFT code, r²SCAN single point with band energies (12 atoms, 70 k-points, bands at 4 k-points): 17 s on 4 vCPUs (AMD EPYC).", "Our DFT code, r²SCAN DFPT Γ-point phonons, permittivity and Born charges with their ground state (12 atoms, 80 k-points, further k-points of its own for the field's response): 2.4 min on 16 vCPUs (AMD EPYC).", "pydefect, finite-size charge corrections, 15 runs: 2 to 3 s each on 4 vCPUs (AMD EPYC), summing to 31 s.", "Its runs, timed or not, include those on the perfect crystal, and the semilocal search for the defect's structures."]}}